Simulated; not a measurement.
{"series": "Guests making the same hops into vacancies of amorphous Ta₂N, in which only the guest changes", "guest": "Zr", "host": "amorphous Ta₂N", "what": "One Zr atom on a site of Ta, hopping into a vacancy of that site's element beside it. A real glass needn't diffuse by vacancies, which can close up, above all when it's warm.", "method": "Plane-wave PAW DFT in our DFT code, in neutral cells at the host's own lattice, with a Gaussian smearing of 0.1 eV and no vibrational terms. r²SCAN relaxed the atoms to about 0.025 eV/Å, and ran climbing-image elastic bands to 0.06, at the one k-point (¼, ¼, ¼) and without the program's default test that a top has only one unstable direction. Its energies are single points with a search for lower electronic states, on a shifted 2×2×2 mesh, with a smooth cutoff centred on 510 eV, and are extrapolated to no smearing. PBEsol and RPBE have the same structures, scaled to the host's volume in that functional, with no relaxation or search of their own, so a very low barrier can come out negative. They start from r²SCAN's state, or for a foreign guest from V to Ni afresh, with a moment on it.", "search": "The learned potential PET-MAD-S 1.6 tried 24 random vacancies, each with up to three of its nearest like atoms. 23 stayed open at both ends of a hop with a barrier, and each took its easiest such hop. r²SCAN ran 12 of them for the host's own atom, and these are among those that it confirmed. So they aren't a fair sample of all its sites, and probably favour that atom over a guest. A guest starts from that atom's band. The potential also relaxed three bowed paths for it, and r²SCAN ran the lowest that went another way, if that was about as low. Other neighbours' hops, and the vacancy's way back round the guest, weren't tried.", "definitions": "The substitution energy is that of exchanging a host atom for the guest, with both elements as reservoirs. It and the binding count from any lower state to which the host relaxed once its atom was put back (host_settled_by_eV). A vacancy's formation energy is against its own element too. The binding is positive where the guest makes the vacancy cheaper to form. The barrier is the path's top over its start. The activation over the host's own atom is the guest's barrier, less that atom's on the same hop and less the binding. An element's reference is its crystal, relaxed in each functional: hexagonal close-packed Zr; body-centred cubic Ta. A rate is (kT/h) exp(−barrier/kT), with that prefactor assumed, for a guest that is already at the start. It ignores the hop back, and so is no rate of diffusion. Neighbours lie within 0.45 Å of the sum of the two covalent radii. Charges and volumes are Bader's, and are null where the program warned of unstable basins at or beside the guest, and for Be, whose charges proved erratic. Moments are Hirshfeld's, and in a host that is otherwise no magnet a small one on the cell alone may be an artefact. atoms_near lists those within 3.6 Å of the guest, by their x, y and z from it in Å. band is at the one k-point, and gives each image's distance of the guest from its start in Å, and its energy in eV. Of the other bands, an unfinished one was usually stopped as too high, so its top is no saddle, and one to no well ends under 0.05 eV below its top. band's_warnings are the program's own codes. estimated_change_at_a_relaxed_volume_eV comes from the pressures and the bulk modulus, and isn't included in any value.", "lab_check": "This sort of host hasn't been checked. In metallic glasses, changes between guests in the main method's mean activation over the host's own atom missed those in measured activation energies of diffusion by 105% of their size.", "known_errors": "Sites differ, and one guest's barriers in one host scatter by a median 60% of their mean. A missed path leaves a barrier too high. Twice as many bowed paths from another seed moved 48 barriers by a mean of 0.000 eV (0.0% of their mean size). Going from the one k-point to the mesh moved 1309 barriers of voids and vacancies by a mean of 0.05 eV (5% of their mean size), and a 3×3×3 mesh then moved 16 voids' barriers by a mean of 0.02 eV (1% of their mean size). VASP's r²SCAN, on the same structures, differed from 23 barriers by a mean of 0.005 eV (0.5% of their mean size). The test of a top's order left 13 voids' barriers unchanged, 12 of them in metallic glasses. Three more, in trial cells of nitrides, gave no comparison, as the repeat found a lower start. No larger cell was tried.", "the_host": {"cells": "3 periodic cells with no surface, chosen from four or five for a low energy and no strong Bragg peak, though so small a cell can be partly ordered or demixed. Learned potentials quenched them from the melt (NEP89, under 1 GPa, at about 600 K/ps; PET-MAD-S 1.6 at about 3000 K/ps), with springs to keep hot anions from pairing. The learned PET-MAD-S 1.6 annealed each briefly and kept whichever of 460 or more local disturbances, swaps of unlike atoms among them, lowered it, and r²SCAN relaxed it to about zero stress. Such a glass can still settle further, and a deposited film can be more porous, less pure or crystalline.", "atoms_in_a_cell": {"N": 36, "Ta": 72}, "in_r²SCAN_without_spin": {"density_g_cm3": 14.87, "one_cell's_rough_bulk_modulus_GPa": 240, "states_at_the_Fermi_level_per_eV_and_atom": 0.42, "mean_Bader_charges_e": {"N": -1.76, "Ta": 0.88}}}, "over_the_hops": {"on_Ta_sites": {"substitution_energy_eV": {"count": 4, "mean": {"r²SCAN": -0.56, "PBEsol": -0.55, "RPBE": -0.54}, "r²SCAN's_range": [-0.96, -0.18], "r²SCAN's_standard_error": 0.19, "methods'_agreement_beyond_0.05_eV": {"on_each_member's_sign": {"agree": 4, "disagree": 0}, "on_each_pair's_order": {"agree": 6, "disagree": 0}}}, "binding_to_the_vacancy_eV": {"count": 3, "mean": {"r²SCAN": 0.57, "PBEsol": 0.63}, "r²SCAN's_range": [0.17, 1.05], "r²SCAN's_standard_error": 0.26, "methods'_agreement_beyond_0.05_eV": {"on_each_member's_sign": {"agree": 3, "disagree": 0}, "on_each_pair's_order": {"agree": 2, "disagree": 0, "too_close_to_tell": 1}}}, "barrier_eV": {"count": 3, "mean": {"r²SCAN": 0.63, "PBEsol": 0.68, "RPBE": 0.62}, "r²SCAN's_range": [0.31, 1.06], "r²SCAN's_standard_error": 0.22, "methods'_agreement_beyond_0.05_eV": {"on_each_member's_sign": {"agree": 3, "disagree": 0}, "on_each_pair's_order": {"agree": 2, "disagree": 0, "too_close_to_tell": 1}}}, "activation_over_the_host's_own_atom_eV": {"count": 3, "mean": {"r²SCAN": -0.73, "PBEsol": -0.71, "RPBE": -0.65}, "r²SCAN's_range": [-1.46, -0.28], "r²SCAN's_standard_error": 0.37, "methods'_agreement_beyond_0.05_eV": {"on_each_member's_sign": {"agree": 3, "disagree": 0}, "on_each_pair's_order": {"agree": 2, "disagree": 1}}}}}, "hops": [{"hop": 1, "cell": 1, "between_sites_of": "Ta", "no_barrier": "The guest hardly rests at its start, as its path rises by under 0.05 eV, on the band or in the single points.", "no_binding": "The pair falls from its start with hardly any barrier, so that is no resting place.", "substitution_energy_eV": {"r²SCAN": -0.28, "PBEsol": -0.32, "RPBE": -0.27}, "barrier_of_the_host's_own_atom_eV": {"r²SCAN": 0.29, "PBEsol": 0.47, "RPBE": 0.35}, "vacancy's_formation_energy_with_no_guest_eV": {"r²SCAN": 2.66, "PBEsol": 2.77, "RPBE": 2.37}, "in_r²SCAN": {"with_no_vacancy": {"distance_from_the_site_Å": 0.2, "neighbours": {"N": {"count": 4, "shortest_Å": 2.11, "mean_Å": 2.27}, "Ta": {"count": 10, "shortest_Å": 2.77, "mean_Å": 3.1}}, "charge_e": 1.52, "volume_Å³": 13.3, "moment_μB": 0.0}, "at_the_start": {"neighbours": {"N": {"count": 4, "shortest_Å": 2.09, "mean_Å": 2.22}, "Ta": {"count": 9, "shortest_Å": 2.76, "mean_Å": 3.12}}, "charge_e": 1.64, "volume_Å³": 14.0, "moment_μB": 0.0}}}, {"hop": 2, "cell": 1, "between_sites_of": "Ta", "barrier_eV": {"r²SCAN": 1.06, "PBEsol": 1.11, "RPBE": 1.11}, "end_over_start_eV": {"r²SCAN": 0.63, "PBEsol": 0.78, "RPBE": 0.46}, "substitution_energy_eV": {"r²SCAN": -0.81, "PBEsol": -0.73, "RPBE": -0.74}, "binding_to_the_vacancy_eV": {"r²SCAN": 0.17, "PBEsol": 0.42, "RPBE": 0.12}, "activation_over_the_host's_own_atom_eV": {"r²SCAN": -0.28, "PBEsol": -0.39, "RPBE": -0.16}, "barrier_of_the_host's_own_atom_eV": {"r²SCAN": 1.17, "PBEsol": 1.09, "RPBE": 1.15}, "vacancy's_formation_energy_with_no_guest_eV": {"PBEsol": 1.79, "RPBE": 1.34}, "log10_of_the_hop's_rate_per_s": {"100 °C": {"r²SCAN": -1.4, "PBEsol": -2.1, "RPBE": -2.1, "spread": 0.7}, "400 °C": {"r²SCAN": 5.2, "PBEsol": 4.8, "RPBE": 4.8, "spread": 0.4}}, "in_r²SCAN": {"with_no_vacancy": {"distance_from_the_site_Å": 0.1, "neighbours": {"N": {"count": 4, "shortest_Å": 2.13, "mean_Å": 2.22}, "Ta": {"count": 13, "shortest_Å": 2.8, "mean_Å": 3.22}}, "charge_e": 1.73, "volume_Å³": 12.2, "moment_μB": 0.0}, "at_the_start": {"neighbours": {"N": {"count": 4, "shortest_Å": 2.17, "mean_Å": 2.25}, "Ta": {"count": 12, "shortest_Å": 2.84, "mean_Å": 3.25}}, "charge_e": 1.66, "volume_Å³": 13.3, "moment_μB": 0.0, "atoms_near": "N -1.58 1.47 -0.18; N 2.12 0.16 -0.58; N -1.77 -1.30 -0.65; N -0.87 -0.13 2.17; Ta -1.69 -1.85 1.33; Ta -0.62 1.91 -2.18; Ta 2.38 -1.84 -0.52; Ta 2.65 0.53 1.45; Ta 2.05 2.07 -1.13; Ta -0.42 -2.80 -1.33; Ta -0.43 3.19 0.33; Ta -2.09 -0.43 -2.52; Ta -2.47 1.27 1.80; Ta 0.08 1.71 2.94"}, "at_the_top": {"neighbours": {"N": {"count": 4, "shortest_Å": 2.19, "mean_Å": 2.32}, "Ta": {"count": 10, "shortest_Å": 2.62, "mean_Å": 3.23}}, "charge_e": 1.43, "volume_Å³": 14.3, "moment_μB": 0.0}, "moving_most_across_the_top": "the guest", "at_the_end": {"neighbours": {"N": {"count": 3, "shortest_Å": 2.1, "mean_Å": 2.16}, "Ta": {"count": 9, "shortest_Å": 2.71, "mean_Å": 3.05}}, "charge_e": 1.56, "volume_Å³": 13.1, "moment_μB": 0.0}, "jump_Å": 2.52, "neighbours_left_behind": 10, "other_atoms_that_moved_over_1_Å": [], "band": [[0.0, 0.0], [0.3, 0.35], [1.0, 1.04], [1.7, 0.7], [2.0, 0.22], [2.1, -0.3], [2.2, 0.04], [2.3, 0.26], [2.5, 0.45]], "band's_warnings": ["neb_end_point"], "moved_with_spin": false, "rise_in_the_cell's_pressure_from_start_to_top_GPa": -0.48, "estimated_change_at_a_relaxed_volume_eV": {"barrier": -0.03}}}, {"hop": 3, "cell": 2, "between_sites_of": "Ta", "barrier_eV": {"r²SCAN": 0.31, "PBEsol": 0.19, "RPBE": 0.36}, "end_over_start_eV": {"r²SCAN": -0.26, "PBEsol": -0.31, "RPBE": -0.07}, "substitution_energy_eV": {"r²SCAN": -0.18, "PBEsol": -0.22, "RPBE": -0.2}, "binding_to_the_vacancy_eV": {"r²SCAN": 1.05, "PBEsol": 1.06, "RPBE": 0.93}, "activation_over_the_host's_own_atom_eV": {"r²SCAN": -1.46, "PBEsol": -1.45, "RPBE": -1.28}, "barrier_of_the_host's_own_atom_eV": {"r²SCAN": 0.72, "PBEsol": 0.58, "RPBE": 0.71}, "vacancy's_formation_energy_with_no_guest_eV": {"r²SCAN": 1.71, "PBEsol": 1.98, "RPBE": 1.4}, "log10_of_the_hop's_rate_per_s": {"100 °C": {"r²SCAN": 8.6, "PBEsol": 10.3, "RPBE": 8.1, "spread": 2.2}, "400 °C": {"r²SCAN": 10.8, "PBEsol": 11.7, "RPBE": 10.5, "spread": 1.2}}, "in_r²SCAN": {"with_no_vacancy": {"distance_from_the_site_Å": 0.1, "neighbours": {"N": {"count": 3, "shortest_Å": 2.2, "mean_Å": 2.38}, "Ta": {"count": 9, "shortest_Å": 2.77, "mean_Å": 2.97}}, "charge_e": 1.09, "volume_Å³": 14.7, "moment_μB": 0.0}, "at_the_start": {"neighbours": {"N": {"count": 2, "shortest_Å": 2.24, "mean_Å": 2.26}, "Ta": {"count": 10, "shortest_Å": 2.96, "mean_Å": 3.27}}, "charge_e": 1.32, "volume_Å³": 17.3, "moment_μB": 0.0, "atoms_near": "N 1.11 -1.39 -1.36; N -0.89 1.95 0.80; Ta -0.66 2.40 -1.61; Ta -0.63 -1.51 2.50; Ta -2.49 -1.91 0.11; Ta 2.62 0.04 -1.74; Ta 0.94 -3.03 -0.03; Ta -3.00 0.88 0.74; N -2.01 -1.89 -1.89; N 0.09 0.29 3.35; Ta 0.82 2.89 1.58; N -2.64 1.90 -1.11; Ta -2.69 0.08 -2.15; Ta -0.09 -1.17 -3.27"}, "at_the_top": {"neighbours": {"N": {"count": 4, "shortest_Å": 2.3, "mean_Å": 2.6}, "Ta": {"count": 12, "shortest_Å": 2.91, "mean_Å": 3.37}}, "charge_e": 1.44, "volume_Å³": 16.5, "moment_μB": 0.0, "atoms_near": "N -1.61 1.64 0.07; N -0.62 -0.08 2.44; N 1.92 1.96 0.24; N 0.37 -1.73 -2.19; Ta 0.01 2.81 0.74; Ta -1.40 -1.96 1.74; Ta 1.79 -0.28 -2.55; Ta 1.31 -0.99 2.76; Ta -1.32 1.94 -2.31; Ta 0.25 -3.26 -0.83; Ta 2.82 -1.91 0.19; Ta -2.24 1.45 2.16; Ta 1.48 2.74 -1.67"}, "moving_most_across_the_top": "the guest", "at_the_end": {"neighbours": {"N": {"count": 3, "shortest_Å": 2.25, "mean_Å": 2.31}, "Ta": {"count": 12, "shortest_Å": 2.75, "mean_Å": 3.28}}, "charge_e": 1.54, "volume_Å³": 15.3, "moment_μB": 0.0}, "jump_Å": 1.64, "neighbours_left_behind": 5, "other_atoms_that_moved_over_1_Å": [], "band": [[0.0, 0.0], [0.3, 0.14], [0.7, 0.37], [1.1], [1.3, 0.46], [1.5, 0.13], [1.6, 0.05], [1.6, 0.06]], "band's_warnings": ["neb_end_point"], "moved_with_spin": false, "rise_in_the_cell's_pressure_from_start_to_top_GPa": -0.95, "estimated_change_at_a_relaxed_volume_eV": {"barrier": -0.01}}}, {"hop": 4, "cell": 3, "between_sites_of": "Ta", "barrier_eV": {"r²SCAN": 0.53, "PBEsol": 0.72, "RPBE": 0.39}, "end_over_start_eV": {"r²SCAN": -0.11, "PBEsol": 0.15, "RPBE": -0.24}, "substitution_energy_eV": {"r²SCAN": -0.96, "PBEsol": -0.93, "RPBE": -0.95}, "binding_to_the_vacancy_eV": {"r²SCAN": 0.48, "PBEsol": 0.4, "RPBE": 0.42}, "activation_over_the_host's_own_atom_eV": {"r²SCAN": -0.45, "PBEsol": -0.29, "RPBE": -0.51}, "barrier_of_the_host's_own_atom_eV": {"r²SCAN": 0.5, "PBEsol": 0.61, "RPBE": 0.48}, "vacancy's_formation_energy_with_no_guest_eV": {"PBEsol": 2.78, "RPBE": 2.59}, "log10_of_the_hop's_rate_per_s": {"100 °C": {"r²SCAN": 5.7, "PBEsol": 3.2, "RPBE": 7.7, "spread": 4.5}, "400 °C": {"r²SCAN": 9.2, "PBEsol": 7.8, "RPBE": 10.2, "spread": 2.4}}, "in_r²SCAN": {"with_no_vacancy": {"distance_from_the_site_Å": 0.0, "neighbours": {"N": {"count": 5, "shortest_Å": 2.21, "mean_Å": 2.22}, "Ta": {"count": 10, "shortest_Å": 2.82, "mean_Å": 3.16}}, "charge_e": 1.8, "volume_Å³": 11.8, "moment_μB": 0.0}, "at_the_start": {"neighbours": {"N": {"count": 5, "shortest_Å": 2.13, "mean_Å": 2.23}, "Ta": {"count": 9, "shortest_Å": 2.85, "mean_Å": 3.24}}, "charge_e": 1.96, "volume_Å³": 12.7, "moment_μB": 0.0, "atoms_near": "N -0.83 -1.88 0.55; N -1.78 1.23 0.43; N 2.14 -0.25 -0.62; N -0.73 -0.66 -2.08; N 1.01 2.06 0.16; Ta 2.50 0.87 1.06; Ta 1.54 -1.26 -2.25; Ta -2.24 1.19 -1.72; Ta -2.84 -0.73 1.01; Ta -0.78 -2.69 -1.38; Ta -0.64 3.11 -0.41; Ta -1.47 2.10 2.46"}, "at_the_top": {"neighbours": {"N": {"count": 3, "shortest_Å": 2.09, "mean_Å": 2.38}, "Ta": {"count": 11, "shortest_Å": 2.85, "mean_Å": 3.4}}, "charge_e": 1.61, "volume_Å³": 15.3, "moment_μB": 0.0, "atoms_near": "N -0.37 -1.85 -0.92; N -1.65 1.41 -0.81; N 1.11 2.23 -1.11; Ta 2.63 1.07 -0.30; N 2.22 -0.05 -1.93; Ta -2.95 -0.32 -0.33; Ta -1.37 2.47 1.18; Ta 1.36 1.41 2.51; Ta 2.45 -1.16 1.78; Ta 1.14 -3.12 -0.21"}, "moving_most_across_the_top": "the guest", "at_the_end": {"neighbours": {"N": {"count": 1, "shortest_Å": 2.15, "mean_Å": 2.15}, "Ta": {"count": 10, "shortest_Å": 2.85, "mean_Å": 3.09}}, "charge_e": 1.31, "volume_Å³": 15.5, "moment_μB": 0.0}, "jump_Å": 2.37, "neighbours_left_behind": 9, "other_atoms_that_moved_over_1_Å": [], "band": [[0.0, 0.0], [0.5, 0.29], [0.8, 0.41], [1.3], [1.6, 0.42], [2.2, 0.09], [2.4, 0.03]], "moved_with_spin": false, "rise_in_the_cell's_pressure_from_start_to_top_GPa": 0.25, "estimated_change_at_a_relaxed_volume_eV": {"barrier": 0.0}}}], "run_times": ["r²SCAN relaxations and elastic bands in our DFT code, for a hop into a vacancy, 4 runs (107 atoms): 40 to 65 s each on one H200.", "searches for lower electronic states, and single points in r²SCAN, PBEsol and RPBE, in our DFT code, 6 runs (107 to 108 atoms): 59 to 171 s each on one H200.", "a search for paths on the learned potential PET-MAD-S 1.6, 4 runs (107 atoms): 112 to 784 s each on 4 vCPUs (AMD EPYC).", "r²SCAN relaxations and elastic bands in our DFT code, for a hop into a vacancy, 4 runs (107 atoms): 756 to 4,101 s each on 16 vCPUs (AMD EPYC, AMD EPYC 9755, Intel Xeon).", "searches for lower electronic states, and single points in r²SCAN, PBEsol and RPBE, in our DFT code, 8 runs (107 to 108 atoms): 1,472 to 13,289 s each on 16 vCPUs (AMD EPYC, Intel Xeon).", "r²SCAN relaxations in our DFT code, of a guest on the host's site, 4 runs (108 atoms): 181 to 716 s each on 8 vCPUs (AMD EPYC, Intel Xeon).", "r²SCAN relaxation of an element's crystal in our DFT code, 2 runs (1 to 2 atoms): 11 to 12 s each on 8 vCPUs (AMD EPYC).", "PBEsol relaxation of an element's crystal in our DFT code, 2 runs (1 to 2 atoms): 8 s each on 8 vCPUs (AMD EPYC).", "RPBE relaxation of an element's crystal in our DFT code, 2 runs (1 to 2 atoms): 9 s each on 8 vCPUs (AMD EPYC).", "searches for lower electronic states, and single points in r²SCAN, PBEsol and RPBE, in our DFT code (108 atoms): 56 s on one H100."]}